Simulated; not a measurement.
{"material": "amorphous Ta₀.₇Er₀.₃O₂.₂ on 4H-SiC", "family": "amorphous insulators on GaN and silicon carbide", "design": {"channel": "4H-SiC", "host": "Ta", "guest": "Er", "share": 0.3, "nitrogen": 0}, "what": "one periodic stack of amorphous Ta₀.₇Er₀.₃O₂.₂ and 4H-SiC(0001), with two interfaces", "formula": "Er9Ta21C120H24O78Si120", "method": "Quenched from the melt with the learned potential PET-MAD, and partly relaxed in r²SCAN (our DFT code) with the channel's inner planes held. The barriers use this stack's line-up, HSE06 edges for the channel, and dielectric-dependent PBE0 edges for the vibrating glass. The channel is two mirrored halves, whose backs are capped with hydrogen and face each other across a gap.", "check_against_measurements": {"summary": "Barriers for holes were compared with 18 photoemission values from three groups, mostly of simple oxides on GaN. A change of insulator within one group's values was 0.63 eV off, against 1.03 eV for predicting no change, but among the metal oxides alone it was hardly better than predicting no change. Barriers for electrons failed the same check (1.6 eV off, no better than no change), and oxynitrides, the interface's own dipole and the other properties are unchecked.", "properties": {"barrier for holes": {"bar": "missed, with an error in a change of 0.63 eV, where 0.5 was allowed and predicting no change gives 1.03", "least_change_taken_as_resolved": "0.65 eV"}}, "failed": {"barrier for electrons": "an error in a change of 1.63 eV, against a bar of 0.50 and 1.60 for predicting no change"}}, "known_limit": "Against 12 measured cases on GaN and SiC, ten of this method's conduction edges were within about 0.8 eV, as often high as low. MgO's was about 3 eV too low, and that of an oxide of Al and Ti 1.5 eV too high. So a change in the barrier for electrons between insulators was no better than predicting none. Where our DFT code holds a lanthanide's 4f shell in the core, it uses pslibrary's PAW files with an added f projector. That projector was set by agreement with VASP, so a repeat in VASP isn't wholly independent.", "caveats": ["The learned potential treated Er as Y. DFT has Er with its 4f shell in the core, so the edges leave out any 4f levels.", "By our own rule, a cell is partly crystallised if its cations' strongest Bragg peak is over half a perfect crystal's. Glassy ones have 0.15 to 0.4 of it, and some lie between.", "The hybrid's gaps of these glasses can miss those of real films by about 2 eV either way. Silica's is 9.9 eV against a measured 8.9 (Afanas'ev and Stesmans, 2000), and MgO's barriers on GaN are 2.3 eV for holes and 0.1 for electrons, against a measured 1.2 and 2.8 (Supardan and colleagues, 2019)."], "quench_ps": 13.8, "partly_crystallised": false, "strongest_bragg_peak_of_the_cations": 0.259, "barriers_ev": {"electrons": 0.369, "holes": 2.087}, "r2scan_gap_at_one_k_point_ev": 2.728, "largest_force_left_ev_angstrom": 0.608, "structure_from_learned_potential": {"lattice_angstrom": [[9.228, 5.328, 0.0], [-9.228, 5.328, 0.0], [0.0, 0.0, 46.732]], "sites_fractional": [["Si", 0.9966, 0.5026, 0.5866], ["Si", 0.1655, 0.8386, 0.5855], ["Si", 0.002, 0.0029, 0.5859], ["Si", 0.1642, 0.3346, 0.5869], ["Si", 0.3324, 0.6678, 0.5881], ["Si", 0.339, 0.179, 0.5895], ["Si", 0.5014, 0.5037, 0.5851], ["Si", 0.6689, 0.8374, 0.5855], ["Si", 0.5031, 0.0011, 0.587], ["Si", 0.6676, 0.3356, 0.5852], ["Si", 0.8303, 0.6654, 0.5856], ["Si", 0.8359, 0.1694, 0.5864], ["C", 0.1663, 0.6695, 0.5741], ["C", 0.3363, 0.0071, 0.575], ["C", 0.1697, 0.17, 0.5737], ["C", 0.3311, 0.5013, 0.5736], ["C", 0.4982, 0.8329, 0.5731], ["C", 0.5015, 0.3362, 0.5726], ["C", 0.6671, 0.6702, 0.5724], ["C", 0.8367, 0.0042, 0.5724], ["C", 0.6686, 0.1681, 0.5732], ["C", 0.8329, 0.5012, 0.5717], ["C", 0.9977, 0.8349, 0.5727], ["C", 0.0001, 0.3372, 0.5733], ["Si", 0.1667, 0.667, 0.533], ["Si", 0.3342, 0.0021, 0.5334], ["Si", 0.1677, 0.1674, 0.533], ["Si", 0.3326, 0.5003, 0.5329], ["Si", 0.4991, 0.8327, 0.5328], ["Si", 0.4998, 0.3332, 0.5325], ["Si", 0.6668, 0.6672, 0.5323], ["Si", 0.8341, 0.0009, 0.5323], ["Si", 0.6671, 0.1667, 0.5327], ["Si", 0.8332, 0.5, 0.5321], ["Si", 0.9992, 0.8336, 0.5324], ["Si", 0.9998, 0.3339, 0.5327], ["C", 0.1667, 0.5, 0.5192], ["C", 0.3333, 0.8333, 0.5192], ["C", 0.1667, 1.0, 0.5192], ["C", 0.3333, 0.3333, 0.5192], ["C", 0.5, 0.6667, 0.5192], ["C", 0.5, 0.1667, 0.5192], ["C", 0.6667, 0.5, 0.5192], ["C", 0.8333, 0.8333, 0.5192], ["C", 0.6667, 1.0, 0.5192], ["C", 0.8333, 0.3333, 0.5192], ["C", 0.0, 0.6667, 0.5192], ["C", 0.0, 0.1667, 0.5192], ["Si", 0.1667, 0.5, 0.4786], ["Si", 0.3333, 0.8333, 0.4786], ["Si", 0.1667, 1.0, 0.4786], ["Si", 0.3333, 0.3333, 0.4786], ["Si", 0.5, 0.6667, 0.4786], ["Si", 0.5, 0.1667, 0.4786], ["Si", 0.6667, 0.5, 0.4786], ["Si", 0.8333, 0.8333, 0.4786], ["Si", 0.6667, 1.0, 0.4786], ["Si", 0.8333, 0.3333, 0.4786], ["Si", 0.0, 0.6667, 0.4786], ["Si", 0.0, 0.1667, 0.4786], ["C", 0.1667, 0.6667, 0.4652], ["C", 0.3333, 0.0, 0.4652], ["C", 0.1667, 0.1667, 0.4652], ["C", 0.3333, 0.5, 0.4652], ["C", 0.5, 0.8333, 0.4652], ["C", 0.5, 0.3333, 0.4652], ["C", 0.6667, 0.6667, 0.4652], ["C", 0.8333, 0.0, 0.4652], ["C", 0.6667, 0.1667, 0.4652], ["C", 0.8333, 0.5, 0.4652], ["C", 0.0, 0.8333, 0.4652], ["C", 0.0, 0.3333, 0.4652], ["Si", 0.1667, 0.6667, 0.4248], ["Si", 0.3333, 0.0, 0.4248], ["Si", 0.1667, 0.1667, 0.4248], ["Si", 0.3333, 0.5, 0.4248], ["Si", 0.5, 0.8333, 0.4248], ["Si", 0.5, 0.3333, 0.4248], ["Si", 0.6667, 0.6667, 0.4248], ["Si", 0.8333, 0.0, 0.4248], ["Si", 0.6667, 0.1667, 0.4248], ["Si", 0.8333, 0.5, 0.4248], ["Si", 0.0, 0.8333, 0.4248], ["Si", 0.0, 0.3333, 0.4248], ["C", 1.0, 0.5, 0.4114], ["C", 0.1667, 0.8333, 0.4114], ["C", 0.0, 0.0, 0.4114], ["C", 0.1667, 0.3333, 0.4114], ["C", 0.3333, 0.6667, 0.4114], ["C", 0.3333, 0.1667, 0.4114], ["C", 0.5, 0.5, 0.4114], ["C", 0.6667, 0.8333, 0.4114], ["C", 0.5, 1.0, 0.4114], ["C", 0.6667, 0.3333, 0.4114], ["C", 0.8333, 0.6667, 0.4114], ["C", 0.8333, 0.1667, 0.4114], ["Si", 1.0, 0.5, 0.3709], ["Si", 0.1667, 0.8333, 0.3709], ["Si", 0.0, 0.0, 0.3709], ["Si", 0.1667, 0.3333, 0.3709], ["Si", 0.3333, 0.6667, 0.3709], ["Si", 0.3333, 0.1667, 0.3709], ["Si", 0.5, 0.5, 0.3709], ["Si", 0.6667, 0.8333, 0.3709], ["Si", 0.5, 1.0, 0.3709], ["Si", 0.6667, 0.3333, 0.3709], ["Si", 0.8333, 0.6667, 0.3709], ["Si", 0.8333, 0.1667, 0.3709], ["C", 0.1667, 0.6667, 0.3574], ["C", 0.3333, 0.0, 0.3574], ["C", 0.1667, 0.1667, 0.3574], ["C", 0.3333, 0.5, 0.3574], ["C", 0.5, 0.8333, 0.3574], ["C", 0.5, 0.3333, 0.3574], ["C", 0.6667, 0.6667, 0.3574], ["C", 0.8333, 0.0, 0.3574], ["C", 0.6667, 0.1667, 0.3574], ["C", 0.8333, 0.5, 0.3574], ["C", 0.0, 0.8333, 0.3574], ["C", 0.0, 0.3333, 0.3574], ["H", 0.1667, 0.6667, 0.3345], ["H", 0.3333, 0.0, 0.3345], ["H", 0.1667, 0.1667, 0.3345], ["H", 0.3333, 0.5, 0.3345], ["H", 0.5, 0.8333, 0.3345], ["H", 0.5, 0.3333, 0.3345], ["H", 0.6667, 0.6667, 0.3345], ["H", 0.8333, 0.0, 0.3345], ["H", 0.6667, 0.1667, 0.3345], ["H", 0.8333, 0.5, 0.3345], ["H", 0.0, 0.8333, 0.3345], ["H", 0.0, 0.3333, 0.3345], ["Si", 0.9991, 0.5047, 0.9985], ["Si", 0.1693, 0.8366, 0.999], ["Si", 0.0015, 0.9987, 0.0025], ["Si", 0.1656, 0.3353, 0.0002], ["Si", 0.3335, 0.6706, 0.9987], ["Si", 0.3345, 0.1708, 0.9996], ["Si", 0.4987, 0.4985, 0.0002], ["Si", 0.6662, 0.8348, 0.0004], ["Si", 0.5003, 0.001, 0.9992], ["Si", 0.6676, 0.3339, 0.9975], ["Si", 0.8302, 0.6691, 0.0012], ["Si", 0.8366, 0.1683, 0.9993], ["C", 0.1666, 0.6686, 0.0128], ["C", 0.3342, 0.0034, 0.0127], ["C", 0.1674, 0.1692, 0.0137], ["C", 0.3325, 0.502, 0.0127], ["C", 0.4987, 0.8347, 0.0134], ["C", 0.5018, 0.3339, 0.0131], ["C", 0.6627, 0.6662, 0.0141], ["C", 0.8351, 0.002, 0.0137], ["C", 0.6689, 0.1675, 0.012], ["C", 0.8322, 0.5005, 0.0127], ["C", 0.0022, 0.8335, 0.0141], ["C", 0.9998, 0.3371, 0.0126], ["Si", 0.1666, 0.667, 0.0534], ["Si", 0.3335, 0.0005, 0.0534], ["Si", 0.1672, 0.1674, 0.0541], ["Si", 0.3333, 0.5008, 0.0535], ["Si", 0.4993, 0.8334, 0.0536], ["Si", 0.5008, 0.3335, 0.0535], ["Si", 0.6655, 0.6661, 0.0541], ["Si", 0.8333, 0.0005, 0.054], ["Si", 0.6671, 0.1668, 0.0531], ["Si", 0.833, 0.4996, 0.0533], ["Si", 0.0008, 0.8331, 0.0542], ["Si", 0.9998, 0.3343, 0.0535], ["C", 0.1667, 0.5, 0.0672], ["C", 0.3333, 0.8333, 0.0672], ["C", 0.1667, 1.0, 0.0672], ["C", 0.3333, 0.3333, 0.0672], ["C", 0.5, 0.6667, 0.0672], ["C", 0.5, 0.1667, 0.0672], ["C", 0.6667, 0.5, 0.0672], ["C", 0.8333, 0.8333, 0.0672], ["C", 0.6667, 1.0, 0.0672], ["C", 0.8333, 0.3333, 0.0672], ["C", 0.0, 0.6667, 0.0672], ["C", 0.0, 0.1667, 0.0672], ["Si", 0.1667, 0.5, 0.1078], ["Si", 0.3333, 0.8333, 0.1078], ["Si", 0.1667, 1.0, 0.1078], ["Si", 0.3333, 0.3333, 0.1078], ["Si", 0.5, 0.6667, 0.1078], ["Si", 0.5, 0.1667, 0.1078], ["Si", 0.6667, 0.5, 0.1078], ["Si", 0.8333, 0.8333, 0.1078], ["Si", 0.6667, 1.0, 0.1078], ["Si", 0.8333, 0.3333, 0.1078], ["Si", 0.0, 0.6667, 0.1078], ["Si", 0.0, 0.1667, 0.1078], ["C", 0.1667, 0.6667, 0.1213], ["C", 0.3333, 0.0, 0.1213], ["C", 0.1667, 0.1667, 0.1213], ["C", 0.3333, 0.5, 0.1213], ["C", 0.5, 0.8333, 0.1213], ["C", 0.5, 0.3333, 0.1213], ["C", 0.6667, 0.6667, 0.1213], ["C", 0.8333, 0.0, 0.1213], ["C", 0.6667, 0.1667, 0.1213], ["C", 0.8333, 0.5, 0.1213], ["C", 0.0, 0.8333, 0.1213], ["C", 0.0, 0.3333, 0.1213], ["Si", 0.1667, 0.6667, 0.1616], ["Si", 0.3333, 0.0, 0.1616], ["Si", 0.1667, 0.1667, 0.1616], ["Si", 0.3333, 0.5, 0.1616], ["Si", 0.5, 0.8333, 0.1616], ["Si", 0.5, 0.3333, 0.1616], ["Si", 0.6667, 0.6667, 0.1616], ["Si", 0.8333, 0.0, 0.1616], ["Si", 0.6667, 0.1667, 0.1616], ["Si", 0.8333, 0.5, 0.1616], ["Si", 0.0, 0.8333, 0.1616], ["Si", 0.0, 0.3333, 0.1616], ["C", 1.0, 0.5, 0.175], ["C", 0.1667, 0.8333, 0.175], ["C", 0.0, 0.0, 0.175], ["C", 0.1667, 0.3333, 0.175], ["C", 0.3333, 0.6667, 0.175], ["C", 0.3333, 0.1667, 0.175], ["C", 0.5, 0.5, 0.175], ["C", 0.6667, 0.8333, 0.175], ["C", 0.5, 1.0, 0.175], ["C", 0.6667, 0.3333, 0.175], ["C", 0.8333, 0.6667, 0.175], ["C", 0.8333, 0.1667, 0.175], ["Si", 1.0, 0.5, 0.2155], ["Si", 0.1667, 0.8333, 0.2155], ["Si", 0.0, 0.0, 0.2155], ["Si", 0.1667, 0.3333, 0.2155], ["Si", 0.3333, 0.6667, 0.2155], ["Si", 0.3333, 0.1667, 0.2155], ["Si", 0.5, 0.5, 0.2155], ["Si", 0.6667, 0.8333, 0.2155], ["Si", 0.5, 1.0, 0.2155], ["Si", 0.6667, 0.3333, 0.2155], ["Si", 0.8333, 0.6667, 0.2155], ["Si", 0.8333, 0.1667, 0.2155], ["C", 0.1667, 0.6667, 0.229], ["C", 0.3333, 0.0, 0.229], ["C", 0.1667, 0.1667, 0.229], ["C", 0.3333, 0.5, 0.229], ["C", 0.5, 0.8333, 0.229], ["C", 0.5, 0.3333, 0.229], ["C", 0.6667, 0.6667, 0.229], ["C", 0.8333, 0.0, 0.229], ["C", 0.6667, 0.1667, 0.229], ["C", 0.8333, 0.5, 0.229], ["C", 0.0, 0.8333, 0.229], ["C", 0.0, 0.3333, 0.229], ["H", 0.1667, 0.6667, 0.2519], ["H", 0.3333, 0.0, 0.2519], ["H", 0.1667, 0.1667, 0.2519], ["H", 0.3333, 0.5, 0.2519], ["H", 0.5, 0.8333, 0.2519], ["H", 0.5, 0.3333, 0.2519], ["H", 0.6667, 0.6667, 0.2519], ["H", 0.8333, 0.0, 0.2519], ["H", 0.6667, 0.1667, 0.2519], ["H", 0.8333, 0.5, 0.2519], ["H", 0.0, 0.8333, 0.2519], ["H", 0.0, 0.3333, 0.2519], ["Ta", 0.3766, 0.3259, 0.8239], ["O", 0.0107, 0.0146, 0.6219], ["O", 0.3928, 0.0184, 0.9134], ["O", 0.1492, 0.8489, 0.62], ["O", 0.3535, 0.501, 0.9204], ["Ta", 0.1155, 0.8329, 0.6591], ["O", 0.5231, 0.4361, 0.8496], ["O", 0.8272, 0.6815, 0.9671], ["O", 0.5169, 0.7898, 0.7632], ["Ta", 0.7144, 0.2232, 0.7074], ["O", 0.1406, 0.2077, 0.9186], ["O", 0.8356, 0.6835, 0.8542], ["O", 0.6451, 0.3385, 0.7258], ["O", 0.0068, 0.9987, 0.9666], ["Ta", 0.445, 0.3816, 0.6532], ["O", 0.4722, 0.3319, 0.9116], ["O", 0.0629, 0.3894, 0.7741], ["O", 0.3592, 0.7275, 0.708], ["O", 0.8353, 0.0265, 0.6665], ["O", 0.0925, 0.8958, 0.788], ["O", 0.8022, 0.9545, 0.7527], ["O", 0.6381, 0.4807, 0.6659], ["O", 0.6763, 0.3439, 0.6205], ["Ta", 0.0034, 0.1533, 0.6459], ["O", 0.9961, 0.6534, 0.7249], ["O", 0.8595, 0.1703, 0.9634], ["O", 0.894, 0.0162, 0.8599], ["O", 0.9743, 0.5, 0.6218], ["Ta", 0.9173, 0.4071, 0.7955], ["Er", 0.6851, 0.9249, 0.8824], ["Ta", 0.2178, 0.3406, 0.7618], ["Ta", 0.9687, 0.1067, 0.9411], ["O", 0.4904, 0.9967, 0.9642], ["Ta", 0.9884, 0.9966, 0.7641], ["O", 0.0962, 0.9594, 0.7329], ["Ta", 0.414, 0.845, 0.739], ["O", 0.268, 0.4671, 0.7328], ["O", 0.1408, 0.316, 0.6219], ["Er", 0.1548, 0.4977, 0.9309], ["O", 0.7293, 0.3953, 0.8839], ["Er", 0.769, 0.565, 0.709], ["O", 0.5237, 1.0, 0.6214], ["Er", 0.0902, 0.5038, 0.7211], ["O", 0.991, 0.3888, 0.8933], ["O", 0.6423, 0.1157, 0.6733], ["Er", 0.5899, 0.6804, 0.9343], ["O", 0.4856, 0.4865, 0.9647], ["Er", 0.5887, 0.2217, 0.9225], ["O", 0.6239, 0.629, 0.7283], ["Ta", 0.1979, 0.1476, 0.7079], ["Ta", 0.6854, 0.5672, 0.8768], ["O", 0.5716, 0.0533, 0.7314], ["O", 0.7398, 0.2971, 0.7806], ["O", 0.707, 0.1411, 0.8768], ["O", 0.6053, 0.6888, 0.883], ["Er", 0.4958, 0.1921, 0.7599], ["Ta", 0.3234, 0.6477, 0.6647], ["O", 0.2215, 0.6998, 0.7557], ["Ta", 0.649, 0.9734, 0.6484], ["O", 0.16, 0.3297, 0.9646], ["O", 0.3306, 0.6772, 0.9633], ["Er", 0.9724, 0.6804, 0.9375], ["Ta", 0.3598, 0.8595, 0.9343], ["O", 0.3266, 0.245, 0.7438], ["O", 0.5285, 0.8092, 0.6676], ["O", 0.9258, 0.2546, 0.8278], ["O", 0.1813, 0.7054, 0.917], ["O", 0.3325, 0.1896, 0.9645], ["O", 0.8328, 0.9741, 0.9172], ["O", 0.9341, 0.6766, 0.6694], ["O", 0.1371, 0.5224, 0.6763], ["O", 0.1039, 0.166, 0.7897], ["O", 0.6652, 0.3251, 0.9629], ["O", 0.3729, 0.2496, 0.6868], ["O", 0.8935, 0.282, 0.721], ["O", 0.8828, 0.4599, 0.8336], ["O", 0.6576, 0.6437, 0.7932], ["O", 0.2646, 0.8078, 0.6678], ["O", 0.3755, 0.4979, 0.6674], ["O", 0.5001, 0.5, 0.6193], ["O", 0.8913, 0.945, 0.8057], ["Ta", 0.1025, 0.7905, 0.7552], ["O", 0.3508, 0.4301, 0.7943], ["O", 0.8244, 0.6469, 0.62], ["Ta", 0.8191, 0.4922, 0.6445], ["O", 0.0689, 0.1736, 0.7371], ["O", 0.3539, 0.2144, 0.6245], ["O", 0.9729, 0.6002, 0.7833], ["O", 0.1944, 0.2165, 0.8427], ["Er", 0.8778, 0.7181, 0.8085], ["Ta", 0.3365, 0.3286, 0.9364], ["O", 0.6791, 0.8561, 0.6197], ["O", 0.3219, 0.6599, 0.6232], ["O", 0.0012, 0.514, 0.9629], ["Ta", 0.8473, 0.331, 0.8665], ["O", 0.316, 0.9552, 0.7497], ["O", 0.8168, 0.4016, 0.6801], ["O", 0.1125, 0.2194, 0.6803], ["O", 0.4322, 0.2156, 0.8044], ["O", 0.8778, 0.77, 0.7587], ["O", 0.5046, 0.8348, 0.9159], ["Ta", 0.6717, 0.7434, 0.76], ["O", 0.6684, 0.8385, 0.9664], ["Ta", 0.9935, 0.1185, 0.8288], ["O", 0.8451, 0.1633, 0.622], ["O", 0.1416, 0.9922, 0.6793], ["O", 0.1743, 0.8384, 0.9637], ["O", 0.7643, 0.6215, 0.914]]}, "structure_after_r2scan": {"lattice_angstrom": [[9.228, 5.328, 0.0], [-9.228, 5.328, 0.0], [0.0, 0.0, 46.732]], "sites_fractional": [["Si", 0.9968, 0.4998, 0.5865], ["Si", 0.1666, 0.8374, 0.5869], ["Si", 0.0021, 0.0022, 0.5861], ["Si", 0.1642, 0.3333, 0.5864], ["Si", 0.3329, 0.6661, 0.5878], ["Si", 0.3398, 0.1775, 0.5889], ["Si", 0.5035, 0.5039, 0.5845], ["Si", 0.6693, 0.8355, 0.5853], ["Si", 0.5029, 0.9994, 0.5869], ["Si", 0.6672, 0.3353, 0.5858], ["Si", 0.8325, 0.6643, 0.5868], ["Si", 0.8352, 0.1684, 0.586], ["C", 0.1665, 0.6687, 0.5746], ["C", 0.3359, 0.005, 0.5752], ["C", 0.1696, 0.1686, 0.5737], ["C", 0.3322, 0.5002, 0.5736], ["C", 0.4987, 0.8316, 0.573], ["C", 0.5022, 0.3357, 0.5724], ["C", 0.6699, 0.6699, 0.5725], ["C", 0.8367, 0.003, 0.5725], ["C", 0.6678, 0.1679, 0.5734], ["C", 0.8332, 0.5001, 0.5721], ["C", 0.9994, 0.8343, 0.5737], ["C", 0.0001, 0.3358, 0.5729], ["Si", 0.1666, 0.667, 0.5332], ["Si", 0.3339, 0.0014, 0.5335], ["Si", 0.1676, 0.167, 0.533], ["Si", 0.3327, 0.5, 0.5328], ["Si", 0.4992, 0.8324, 0.5328], ["Si", 0.5001, 0.3331, 0.5324], ["Si", 0.6676, 0.6673, 0.5324], ["Si", 0.8342, 0.0007, 0.5324], ["Si", 0.667, 0.1669, 0.5327], ["Si", 0.8331, 0.4998, 0.5323], ["Si", 0.9994, 0.8333, 0.5328], ["Si", 0.9997, 0.3337, 0.5325], ["C", 0.1667, 0.5, 0.5192], ["C", 0.3333, 0.8333, 0.5192], ["C", 0.1667, 1.0, 0.5192], ["C", 0.3333, 0.3333, 0.5192], ["C", 0.5, 0.6667, 0.5192], ["C", 0.5, 0.1667, 0.5192], ["C", 0.6667, 0.5, 0.5192], ["C", 0.8333, 0.8333, 0.5192], ["C", 0.6667, 1.0, 0.5192], ["C", 0.8333, 0.3333, 0.5192], ["C", 0.0, 0.6667, 0.5192], ["C", 0.0, 0.1667, 0.5192], ["Si", 0.1667, 0.5, 0.4786], ["Si", 0.3333, 0.8333, 0.4786], ["Si", 0.1667, 1.0, 0.4786], ["Si", 0.3333, 0.3333, 0.4786], ["Si", 0.5, 0.6667, 0.4786], ["Si", 0.5, 0.1667, 0.4786], ["Si", 0.6667, 0.5, 0.4786], ["Si", 0.8333, 0.8333, 0.4786], ["Si", 0.6667, 1.0, 0.4786], ["Si", 0.8333, 0.3333, 0.4786], ["Si", 0.0, 0.6667, 0.4786], ["Si", 0.0, 0.1667, 0.4786], ["C", 0.1667, 0.6667, 0.4652], ["C", 0.3333, 0.0, 0.4652], ["C", 0.1667, 0.1667, 0.4652], ["C", 0.3333, 0.5, 0.4652], ["C", 0.5, 0.8333, 0.4652], ["C", 0.5, 0.3333, 0.4652], ["C", 0.6667, 0.6667, 0.4652], ["C", 0.8333, 0.0, 0.4652], ["C", 0.6667, 0.1667, 0.4652], ["C", 0.8333, 0.5, 0.4652], ["C", 0.0, 0.8333, 0.4652], ["C", 0.0, 0.3333, 0.4652], ["Si", 0.1667, 0.6667, 0.4248], ["Si", 0.3333, 0.0, 0.4248], ["Si", 0.1667, 0.1667, 0.4248], ["Si", 0.3333, 0.5, 0.4248], ["Si", 0.5, 0.8333, 0.4248], ["Si", 0.5, 0.3333, 0.4248], ["Si", 0.6667, 0.6667, 0.4248], ["Si", 0.8333, 0.0, 0.4248], ["Si", 0.6667, 0.1667, 0.4248], ["Si", 0.8333, 0.5, 0.4248], ["Si", 0.0, 0.8333, 0.4248], ["Si", 0.0, 0.3333, 0.4248], ["C", 1.0, 0.5, 0.4114], ["C", 0.1667, 0.8333, 0.4114], ["C", 0.0, 0.0, 0.4114], ["C", 0.1667, 0.3333, 0.4114], ["C", 0.3333, 0.6667, 0.4114], ["C", 0.3333, 0.1667, 0.4114], ["C", 0.5, 0.5, 0.4114], ["C", 0.6667, 0.8333, 0.4114], ["C", 0.5, 1.0, 0.4114], ["C", 0.6667, 0.3333, 0.4114], ["C", 0.8333, 0.6667, 0.4114], ["C", 0.8333, 0.1667, 0.4114], ["Si", 1.0, 0.5, 0.3709], ["Si", 0.1667, 0.8333, 0.3709], ["Si", 0.0, 0.0, 0.3709], ["Si", 0.1667, 0.3333, 0.3709], ["Si", 0.3333, 0.6667, 0.3709], ["Si", 0.3333, 0.1667, 0.3709], ["Si", 0.5, 0.5, 0.3709], ["Si", 0.6667, 0.8333, 0.3709], ["Si", 0.5, 1.0, 0.3709], ["Si", 0.6667, 0.3333, 0.3709], ["Si", 0.8333, 0.6667, 0.3709], ["Si", 0.8333, 0.1667, 0.3709], ["C", 0.1667, 0.6667, 0.3574], ["C", 0.3333, 0.0, 0.3574], ["C", 0.1667, 0.1667, 0.3574], ["C", 0.3333, 0.5, 0.3574], ["C", 0.5, 0.8333, 0.3574], ["C", 0.5, 0.3333, 0.3574], ["C", 0.6667, 0.6667, 0.3574], ["C", 0.8333, 0.0, 0.3574], ["C", 0.6667, 0.1667, 0.3574], ["C", 0.8333, 0.5, 0.3574], ["C", 0.0, 0.8333, 0.3574], ["C", 0.0, 0.3333, 0.3574], ["H", 0.1667, 0.6667, 0.3345], ["H", 0.3333, 0.0, 0.3345], ["H", 0.1667, 0.1667, 0.3345], ["H", 0.3333, 0.5, 0.3345], ["H", 0.5, 0.8333, 0.3345], ["H", 0.5, 0.3333, 0.3345], ["H", 0.6667, 0.6667, 0.3345], ["H", 0.8333, 0.0, 0.3345], ["H", 0.6667, 0.1667, 0.3345], ["H", 0.8333, 0.5, 0.3345], ["H", 0.0, 0.8333, 0.3345], ["H", 0.0, 0.3333, 0.3345], ["Si", 0.9981, 0.5038, 0.9996], ["Si", 0.1676, 0.835, 0.9991], ["Si", 0.9998, 0.9986, 0.0019], ["Si", 0.166, 0.3349, 0.0008], ["Si", 0.3311, 0.6686, 0.9994], ["Si", 0.3365, 0.1702, 0.9991], ["Si", 0.497, 0.498, 0.0007], ["Si", 0.6643, 0.8332, 0.0003], ["Si", 0.4991, 0.9991, 0.9991], ["Si", 0.6683, 0.3345, 0.9991], ["Si", 0.8284, 0.6686, 0.0009], ["Si", 0.8357, 0.1664, 0.9993], ["C", 0.1656, 0.6679, 0.0134], ["C", 0.3339, 0.0025, 0.0124], ["C", 0.1679, 0.1679, 0.013], ["C", 0.3319, 0.5013, 0.0132], ["C", 0.4979, 0.8339, 0.0133], ["C", 0.501, 0.3338, 0.0134], ["C", 0.6622, 0.6655, 0.0141], ["C", 0.8336, 0.0006, 0.0136], ["C", 0.668, 0.1657, 0.0121], ["C", 0.8323, 0.502, 0.0132], ["C", 0.0002, 0.8332, 0.0135], ["C", 0.999, 0.3355, 0.0127], ["Si", 0.1664, 0.6669, 0.0536], ["Si", 0.3334, 0.0004, 0.0533], ["Si", 0.1674, 0.1669, 0.0538], ["Si", 0.3331, 0.5006, 0.0538], ["Si", 0.4992, 0.8333, 0.0536], ["Si", 0.5003, 0.3333, 0.0537], ["Si", 0.6654, 0.6659, 0.0541], ["Si", 0.833, 0.0001, 0.054], ["Si", 0.6669, 0.1661, 0.0532], ["Si", 0.8331, 0.5003, 0.0536], ["Si", 0.0003, 0.8329, 0.0539], ["Si", 0.9996, 0.3338, 0.0536], ["C", 0.1667, 0.5, 0.0672], ["C", 0.3333, 0.8333, 0.0672], ["C", 0.1667, 1.0, 0.0672], ["C", 0.3333, 0.3333, 0.0672], ["C", 0.5, 0.6667, 0.0672], ["C", 0.5, 0.1667, 0.0672], ["C", 0.6667, 0.5, 0.0672], ["C", 0.8333, 0.8333, 0.0672], ["C", 0.6667, 1.0, 0.0672], ["C", 0.8333, 0.3333, 0.0672], ["C", 0.0, 0.6667, 0.0672], ["C", 0.0, 0.1667, 0.0672], ["Si", 0.1667, 0.5, 0.1078], ["Si", 0.3333, 0.8333, 0.1078], ["Si", 0.1667, 1.0, 0.1078], ["Si", 0.3333, 0.3333, 0.1078], ["Si", 0.5, 0.6667, 0.1078], ["Si", 0.5, 0.1667, 0.1078], ["Si", 0.6667, 0.5, 0.1078], ["Si", 0.8333, 0.8333, 0.1078], ["Si", 0.6667, 1.0, 0.1078], ["Si", 0.8333, 0.3333, 0.1078], ["Si", 0.0, 0.6667, 0.1078], ["Si", 0.0, 0.1667, 0.1078], ["C", 0.1667, 0.6667, 0.1213], ["C", 0.3333, 0.0, 0.1213], ["C", 0.1667, 0.1667, 0.1213], ["C", 0.3333, 0.5, 0.1213], ["C", 0.5, 0.8333, 0.1213], ["C", 0.5, 0.3333, 0.1213], ["C", 0.6667, 0.6667, 0.1213], ["C", 0.8333, 0.0, 0.1213], ["C", 0.6667, 0.1667, 0.1213], ["C", 0.8333, 0.5, 0.1213], ["C", 0.0, 0.8333, 0.1213], ["C", 0.0, 0.3333, 0.1213], ["Si", 0.1667, 0.6667, 0.1616], ["Si", 0.3333, 0.0, 0.1616], ["Si", 0.1667, 0.1667, 0.1616], ["Si", 0.3333, 0.5, 0.1616], ["Si", 0.5, 0.8333, 0.1616], ["Si", 0.5, 0.3333, 0.1616], ["Si", 0.6667, 0.6667, 0.1616], ["Si", 0.8333, 0.0, 0.1616], ["Si", 0.6667, 0.1667, 0.1616], ["Si", 0.8333, 0.5, 0.1616], ["Si", 0.0, 0.8333, 0.1616], ["Si", 0.0, 0.3333, 0.1616], ["C", 1.0, 0.5, 0.175], ["C", 0.1667, 0.8333, 0.175], ["C", 0.0, 0.0, 0.175], ["C", 0.1667, 0.3333, 0.175], ["C", 0.3333, 0.6667, 0.175], ["C", 0.3333, 0.1667, 0.175], ["C", 0.5, 0.5, 0.175], ["C", 0.6667, 0.8333, 0.175], ["C", 0.5, 1.0, 0.175], ["C", 0.6667, 0.3333, 0.175], ["C", 0.8333, 0.6667, 0.175], ["C", 0.8333, 0.1667, 0.175], ["Si", 1.0, 0.5, 0.2155], ["Si", 0.1667, 0.8333, 0.2155], ["Si", 0.0, 0.0, 0.2155], ["Si", 0.1667, 0.3333, 0.2155], ["Si", 0.3333, 0.6667, 0.2155], ["Si", 0.3333, 0.1667, 0.2155], ["Si", 0.5, 0.5, 0.2155], ["Si", 0.6667, 0.8333, 0.2155], ["Si", 0.5, 1.0, 0.2155], ["Si", 0.6667, 0.3333, 0.2155], ["Si", 0.8333, 0.6667, 0.2155], ["Si", 0.8333, 0.1667, 0.2155], ["C", 0.1667, 0.6667, 0.229], ["C", 0.3333, 0.0, 0.229], ["C", 0.1667, 0.1667, 0.229], ["C", 0.3333, 0.5, 0.229], ["C", 0.5, 0.8333, 0.229], ["C", 0.5, 0.3333, 0.229], ["C", 0.6667, 0.6667, 0.229], ["C", 0.8333, 0.0, 0.229], ["C", 0.6667, 0.1667, 0.229], ["C", 0.8333, 0.5, 0.229], ["C", 0.0, 0.8333, 0.229], ["C", 0.0, 0.3333, 0.229], ["H", 0.1667, 0.6667, 0.2519], ["H", 0.3333, 0.0, 0.2519], ["H", 0.1667, 0.1667, 0.2519], ["H", 0.3333, 0.5, 0.2519], ["H", 0.5, 0.8333, 0.2519], ["H", 0.5, 0.3333, 0.2519], ["H", 0.6667, 0.6667, 0.2519], ["H", 0.8333, 0.0, 0.2519], ["H", 0.6667, 0.1667, 0.2519], ["H", 0.8333, 0.5, 0.2519], ["H", 0.0, 0.8333, 0.2519], ["H", 0.0, 0.3333, 0.2519], ["Ta", 0.3639, 0.2619, 0.824], ["O", 0.0091, 0.0147, 0.6225], ["O", 0.3757, 0.9919, 0.914], ["O", 0.1558, 0.8462, 0.6221], ["O", 0.3337, 0.4925, 0.92], ["Ta", 0.1227, 0.8265, 0.6614], ["O", 0.4922, 0.3747, 0.8525], ["O", 0.821, 0.6785, 0.9661], ["O", 0.5169, 0.7414, 0.764], ["Ta", 0.7108, 0.1868, 0.7072], ["O", 0.1392, 0.1913, 0.92], ["O", 0.7914, 0.5801, 0.8529], ["O", 0.6453, 0.296, 0.728], ["O", 0.0011, 0.9996, 0.9659], ["Ta", 0.4659, 0.3827, 0.6511], ["O", 0.4782, 0.347, 0.9133], ["O", 0.0512, 0.3258, 0.7711], ["O", 0.3564, 0.6735, 0.7081], ["O", 0.832, 0.0311, 0.6667], ["O", 0.0723, 0.8087, 0.7906], ["O", 0.7968, 0.8783, 0.7499], ["O", 0.6535, 0.4857, 0.6672], ["O", 0.6719, 0.3451, 0.6215], ["Ta", 0.0009, 0.1558, 0.6452], ["O", 0.9861, 0.5753, 0.7287], ["O", 0.8583, 0.1633, 0.9633], ["O", 0.8755, 0.9415, 0.8581], ["O", 0.9734, 0.4899, 0.6218], ["Ta", 0.9037, 0.3257, 0.7973], ["Er", 0.6769, 0.8769, 0.8818], ["Ta", 0.1898, 0.2658, 0.7627], ["Ta", 0.956, 0.0952, 0.9388], ["O", 0.4892, 0.9943, 0.9636], ["Ta", 0.9809, 0.9161, 0.762], ["O", 0.091, 0.871, 0.736], ["Ta", 0.4171, 0.796, 0.7394], ["O", 0.2483, 0.3693, 0.7284], ["O", 0.1392, 0.3152, 0.6213], ["Er", 0.1366, 0.4804, 0.9331], ["O", 0.6895, 0.3242, 0.8913], ["Er", 0.7722, 0.523, 0.712], ["O", 0.5198, 0.9938, 0.6213], ["Er", 0.0978, 0.4539, 0.7187], ["O", 0.961, 0.3202, 0.9035], ["O", 0.6221, 0.0997, 0.6727], ["Er", 0.6387, 0.6716, 0.9375], ["O", 0.4849, 0.4897, 0.965], ["Er", 0.5377, 0.1942, 0.9324], ["O", 0.6032, 0.5596, 0.7293], ["Ta", 0.2212, 0.1603, 0.7057], ["Ta", 0.6549, 0.5028, 0.8808], ["O", 0.5679, 0.0067, 0.7301], ["O", 0.7259, 0.227, 0.7824], ["O", 0.7104, 0.0879, 0.8713], ["O", 0.6021, 0.6454, 0.8871], ["Er", 0.4866, 0.134, 0.7603], ["Ta", 0.3234, 0.6299, 0.6641], ["O", 0.2244, 0.6343, 0.7551], ["Ta", 0.6444, 0.9647, 0.6478], ["O", 0.1662, 0.3331, 0.9652], ["O", 0.322, 0.6723, 0.9643], ["Er", 0.9808, 0.6762, 0.9386], ["Ta", 0.362, 0.8369, 0.9338], ["O", 0.3249, 0.1859, 0.7433], ["O", 0.5244, 0.802, 0.6678], ["O", 0.93, 0.1703, 0.8183], ["O", 0.1765, 0.6859, 0.9175], ["O", 0.3481, 0.1903, 0.9634], ["O", 0.8259, 0.9417, 0.917], ["O", 0.947, 0.6642, 0.6723], ["O", 0.1352, 0.4994, 0.6742], ["O", 0.1022, 0.0846, 0.7874], ["O", 0.6694, 0.3294, 0.9648], ["O", 0.3932, 0.2535, 0.6853], ["O", 0.8955, 0.2438, 0.7176], ["O", 0.8813, 0.3676, 0.8382], ["O", 0.6364, 0.5695, 0.7939], ["O", 0.2615, 0.7888, 0.6712], ["O", 0.3811, 0.4856, 0.6657], ["O", 0.514, 0.5066, 0.6189], ["O", 0.8771, 0.8634, 0.8035], ["Ta", 0.0982, 0.7162, 0.7582], ["O", 0.3212, 0.3585, 0.795], ["O", 0.8339, 0.6459, 0.6214], ["Ta", 0.8255, 0.4869, 0.6458], ["O", 0.0575, 0.0976, 0.7364], ["O", 0.3586, 0.2138, 0.6238], ["O", 0.9628, 0.5236, 0.7882], ["O", 0.1832, 0.1326, 0.8413], ["Er", 0.8538, 0.6387, 0.8084], ["Ta", 0.3287, 0.3344, 0.9365], ["O", 0.6786, 0.8504, 0.6197], ["O", 0.3237, 0.6547, 0.6231], ["O", 0.9975, 0.5125, 0.9641], ["Ta", 0.8226, 0.2814, 0.8748], ["O", 0.3219, 0.8936, 0.7564], ["O", 0.8106, 0.3775, 0.6801], ["O", 0.1172, 0.2141, 0.6788], ["O", 0.4362, 0.1665, 0.8043], ["O", 0.8555, 0.6836, 0.7589], ["O", 0.5055, 0.8187, 0.9149], ["Ta", 0.6579, 0.6742, 0.7606], ["O", 0.6645, 0.8311, 0.9662], ["Ta", 0.9833, 0.0347, 0.8267], ["O", 0.8413, 0.1615, 0.6217], ["O", 0.156, 0.9864, 0.6838], ["O", 0.1678, 0.8327, 0.9641], ["O", 0.7805, 0.5917, 0.9133]]}, "definitions": "The barrier for holes is the channel's valence edge less the insulator's, and that for electrons is the insulator's conduction edge less the channel's. By our own rule, the glass's valence edge passes over one filled level for every 20 anions, which in oxides usually puts it 0.2 to 0.7 eV under the highest, and with nitrogen can put it further. Its conduction edge passes over up to as many empty levels that are spread over fewer than ten atoms.", "run_times": ["r²SCAN and HSE06 on the channel's crystal in our DFT code (8 atoms): 8 s on 16 vCPUs (Intel Xeon).", "melt, quench and vibrations of the glass with PET-MAD, 6 runs (96 atoms): 1,854 to 4,961 s each on 4 vCPUs (AMD EPYC).", "r²SCAN relaxation of the glass in our DFT code, 6 runs (96 atoms): 198 to 1,386 s each on 16 vCPUs (Intel Xeon).", "levels of the glass in our DFT code, once with HSE06 and twice with dielectric-dependent PBE0, 6 runs (96 atoms): 283 to 347 s each on 16 vCPUs (AMD EPYC, Intel Xeon).", "melt and quench of the insulator on the channel with PET-MAD, 10 runs (276 atoms): 1,160 to 1,744 s each on 16 vCPUs (AMD EPYC, Intel Xeon).", "r²SCAN relaxation of the stack in our DFT code, 10 runs (372 atoms): 290 to 573 s each on 16 vCPUs (Intel Xeon)."]}